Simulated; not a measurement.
{"formula": "Nb5Ru6Au", "space_group": "Immm", "property": "optical response and colour of a metal", "method": {"name": "r²SCAN", "program": "dft", "known_error": "In our tests on 21 metals, its reflectance near 633 nm missed the measured one by 4 percentage points in the median, but by 19 to 28 in copper, TiN and AuAl₂, and in an earlier test by 38 in VN."}, "notes": ["The spectrum is that of independent particles, without local fields or spin–orbit coupling. The free electrons' damping isn't calculated, but taken as 0.1 eV. The transitions between bands are smeared by 0.1 eV, and their lifetimes, which would smooth peaks and dips, are left out.", "A reflectance is a flat surface's at normal incidence, and the colour is that of its mirror reflection in daylight. They and ε are means over polarisations. The film is free-standing and has that mean ε, and the sunlight is AM1.5G. The sphere is far smaller than the wavelength, and a value for a range is a mean over photon energy.", "The lowest plasmon is taken as the first energy at which ε₁ rises through zero with an ε₂ under 2, or under 5 if that zero is sharp. The strongest peak of energy loss can lie far higher. Over 8 eV ε₁ often grazes zero, so the plasmon can be many eV wide, and another zero could have counted. Its energy hasn't been tested against measurement."], "values": {"unscreened_plasma_energy_of_free_electrons_eV": 2.65, "least_unscreened_plasma_energy_over_polarisations_eV": 2.45, "polarisation_of_plasmon_and_onset": "along a", "lowest_plasmon_eV": 13.46, "interband_onset_eV": null, "reflectance_percent": {"450 nm": 60, "550 nm": 61, "633 nm": 60, "650 nm": 59}, "permittivity_at_633_nm": {"ε1": 15, "ε2": 38}, "interband_ε2": {"0.5 eV": 69, "0.75 eV": 43, "1 eV": 39, "1.25 eV": 37, "1.5 eV": 37, "2 eV": 39, "3 eV": 32, "5 eV": 13}, "colour_CIELAB": {"L*": 82, "a*": -1, "b*": 1, "C*": 1}, "sunlight_absorbed_by_an_opaque_piece_percent": 39, "daylight_through_a_10_nm_film_percent": 10, "width_of_hyperbolic_range_eV": 0.0, "absorption_of_a_small_sphere_in_water_um2_per_um3": {"400 to 700 nm": 7.0, "700 to 1350 nm": 2.8}, "mean_interband_ε2_from_800_to_2500_nm": 42}, "structure": {"cell": {"a": 4.359, "b": 6.723, "c": 12.879}, "sites": [["Nb", "2a", 0, 0, 0], ["Nb", "4i", 0, 0, 0.3511], ["Nb", "4j", 0.5, 0, 0.1769], ["Ru", "4h", 0, 0.2778, 0.5], ["Ru", "8l", 0, 0.2294, 0.1711], ["Au", "2d", 0.5, 0, 0.5]], "relaxed_in": "r²SCAN", "starting_structure": "a calculated one from the Alexandria database"}, "ground_state": {"method": "r²SCAN", "program": "dft", "energy_above_hull_meV_per_atom": 47, "magnetic_order": "none"}, "notes_on_the_results": {"notes": ["The free electrons' plasma energy is 2.65 eV (2.8 along a, 2.5 along b and 2.7 along c). The plasmon is given for light polarised along a, where the crystal conducts best. That polarisation's ε₁ first rises through zero at 0.59 eV, but with an ε₂ of 52 that is too damped to count as a plasmon. The lowest zero that is sharp, or has little loss, is the plasmon at 13.46 eV.", "For light polarised along a, the ε₂ of the transitions between bands is already over 1 at 0.3 eV, the lowest energy that is looked at, so no onset is given. A clear window, in which it stays under 1 just above the plasmon, is looked for only where the plasmon lies under 5 eV.", "At 633 nm, depending on the polarisation, it reflects 59% along a, 59% along b and 62% along c, a contrast of 3 points.", "The absorption of a small sphere of it in water has no strong, clear peak between 0.5 and 5 eV, but rises to 35 μm² per μm³ by 5 eV. The sphere's plasmon needs ε₁ near −3.5 and a small ε₂.", "From 2.93 eV to 3.42 eV, ε₁ is negative for one polarisation and positive for another, and that is the widest of several such stretches. But to count as hyperbolic it has to be larger in size than ε₂ in both, and no such range is 0.05 eV wide. Within that stretch it comes nearest at 3.12 eV, where ε is −2.1 + 29i along a, 2.9 + 31i along b and −1.1 + 34i along c."]}, "run_times": {"this_property": ["r²SCAN single point with independent-particle optics (12 atoms, 320 k-points, 160-point k-mesh for the optics, 204 bands, k·p interpolation between the k-points): 2.5 min on 4 vCPUs (AMD EPYC)."]}}